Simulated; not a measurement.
{"formula": "TlCu(SO4)(OH)", "space_group": "P2_1/m", "property": "band gap and magnetic moments under pressure", "method": {"name": "r²SCAN+rVV10, from cells of slightly less and more volume with the shape and atoms relaxed, at 0 K", "program": "dft", "known_error": "In our tests of r²SCAN on nine mostly stiff crystals without moments, the gap's dE/d ln V was on average 1.0 eV from the measured one and its dE/dP 7 meV per GPa, though a soft crystal's error per GPa can be many times that, and those tests say nothing of a magnet's slopes."}, "notes": ["Its molecules, chains or layers are only weakly bound to one another, so the modulus, and any slope per GPa, is rough.", "The slopes leave out spin–orbit coupling, which can change them.", "The remaining notes are on the crystal's structure and ground state.", "Without a U, the gap in r²SCAN+rVV10 of a compound with moments on an open d shell can be several times too narrow.", "r²SCAN+rVV10 can choose the wrong magnetic order, or give one to a crystal that really has none."], "caution": "Some of these results are doubtful; see the notes after them.", "values": {"gap_slope_with_pressure_meV_per_GPa": 3.9, "gap_slope_with_log_volume_eV": -0.17, "least_direct_gap_slope_with_log_volume_eV": -0.15, "log_moment_slope_with_log_volume": 0.05, "hydrostatic_bulk_modulus_GPa": 43.1}, "structure": {"cell": {"a": 4.442, "b": 5.809, "c": 8.77, "beta": 95.22}, "sites": [["Tl", "2e", 0.114, 0.25, 0.3963], ["Cu", "2a", 0, 0, 0], ["H", "2e", 0.4086, 0.25, 0.1072], ["S", "2e", 0.4864, 0.25, 0.7747], ["O", "2e", 0.1902, 0.25, 0.109], ["O", "2e", 0.6579, 0.25, 0.6396], ["O", "2e", 0.7094, 0.25, 0.9206], ["O", "4f", 0.3039, 0.0396, 0.783]], "relaxed_in": "r²SCAN+rVV10", "starting_structure": "a measured one from the Crystallography Open Database"}, "ground_state": {"method": "r²SCAN+rVV10", "program": "dft", "energy_above_hull_meV_per_atom": 0, "band_gap_eV": 1.6, "band_gap_with_spin_orbit_eV": 1.58, "magnetic_order": "antiferromagnetic", "kind_of_order_is_decided_in_this_method": false}, "notes_on_the_results": {"notes": ["With 2% less and more volume (steps of 0.02 in ln V), and the shape and atoms relaxed, in the same magnetic order, the pressure changes by +0.94 and −0.79 GPa, which is a bulk modulus of 43.1 GPa. Each 1% of volume changes a by 0.33%, b by 0.20% and c by 0.50%, and the angles too.", "The r²SCAN+rVV10 gap changes by +3 meV when squeezed and by −4 meV when stretched, so dE/d ln V is −0.17 eV and dE/dP is 3.9 meV per GPa.", "The least direct gap changes by +3 meV when squeezed and by −3 meV when stretched, so its dE/d ln V is −0.15 eV and its dE/dP is 3.4 meV per GPa.", "The integral of the spin density's size, which is 0.11 μB per atom, changes by −0.10% when squeezed and by +0.10% when stretched, so d ln m/d ln V is 0.05.", "A slope of under 1 eV in the volume is within the method's error, so even its sign is unsure."]}, "run_times": {"this_property": ["r²SCAN+rVV10 relaxation in a fixed cell, 9 runs (36 atoms, 108 k-points, spin-polarised): from 57 s (1 step) to 4.5 min (7 steps) on 16 vCPUs, summing to 20 min.", "r²SCAN+rVV10 single point with band energies, 3 runs (36 atoms, 108 k-points, bands at 34 k-points, spin-polarised): 58 to 67 s each on 16 vCPUs (AMD EPYC), summing to 3.1 min.", "Together these used 6.2 vCPU-hours."]}}